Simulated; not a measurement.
{"formula": "GaSb", "space_group": "F-43m", "property": "point defect", "of": {"defect": "Sn on Ga's site"}, "method": {"name": "r²SCAN+rVV10 supercell at one k-point, searched from several starting structures in PBEsol, corrected for its size, and set against HSE06's band edges, with the energies of the states that are stable or nearly so from a larger supercell of 128 atoms", "program": "VASP 6.6.1, with our DFT code for the band edges and the permittivity, and pydefect 0.10.1 for the correction", "known_error": "Twenty donors' levels were 0.15 eV from measured ones on average, but the seven deeper than 0.1 eV were 0.4 off and the worst 1.4; formation energies were 0.5 eV off for Schottky and Frenkel pairs, nearly all in halides, and a like calculation of neutral oxygen vacancies was 0.8 eV off; those tests had no larger supercell."}, "notes": ["A DX centre isn't ruled out, since the search has missed that deep state of charge −1 in other such donors. Only the nearest neighbours are listed, so longer bonds may be left out.", "The remaining notes are on the crystal's structure and ground state.", "Without spin–orbit coupling, a narrow gap in r²SCAN+rVV10 of a compound of Sb, Te, Hg or Tl can be too wide as well as too narrow.", "With spin–orbit coupling a gap in r²SCAN+rVV10 is usually too narrow, so it needn't be nearer the real one than the gap without."], "structure": {"cell": {"a": 6.104}, "sites": [["Ga", "4a", 0, 0, 0], ["Sb", "4c", 0.25, 0.25, 0.25]], "relaxed_in": "r²SCAN+rVV10", "starting_structure": "a calculated one from the Materials Project"}, "values": {"host_band_gap_eV": 0.87, "stable_charges": [1, 0], "further_charges_may_be_stable": true, "transition_levels": [{"charges": "+1/0", "above_valence_band_eV": 0.87, "below_conduction_band_eV": 0.0, "kind": "shallow donor"}], "formation_energy_with_fermi_level_at_valence_band_top_eV": {"+1": 0.02, "0": 0.89, "-1": 2.13}, "formation_energy_with_fermi_level_in_mid_gap_eV": 0.46, "growth_for_these_energies": {"favours_the_defect": "most", "chemical_potentials_from_elements_at_0_K_eV": {"Sn": 0.0, "Ga": -0.4}, "in_equilibrium_with": ["solid SnSb from the Materials Project"]}}, "ground_state": {"method": "r²SCAN+rVV10", "program": "our DFT code", "energy_above_hull_meV_per_atom": 0, "magnetic_order": "none"}, "notes_on_the_results": {"notes": ["Charges from +1 to −1 were calculated, in a supercell of 54 atoms whose images lie 12.9 Å apart. There, at one mean-value k-point, away from Γ, VASP relaxed ten defect structures with PBEsol, and then, with r²SCAN+rVV10, the best at each charge that the defect held. A relaxation stops, often at its first step in the second functional, once it is predicted to gain under 4 meV more in the first or 8 meV in the second, and that gain is counted. One that runs out of steps may have up to 50 meV left. The size correction (after Kumagai and Oba) uses a static permittivity of 16.2. Across a direct gap of only 0.52 eV that permittivity may be too large, and so the correction too small.", "Aligned by the mean electrostatic potential, HSE06's valence-band top lies 0.14 eV below r²SCAN+rVV10's, and its conduction-band bottom 0.23 eV above r²SCAN+rVV10's, whose gap is 0.50 eV with the supercell's settings. These values leave out spin–orbit coupling, which narrows the ground state's gap by 0.22 eV. Unless it is said below, a deep level stays put while those edges move, so its depth changes by that edge's shift.", "With r²SCAN+rVV10, VASP also relaxed the states that are stable or nearly so in a larger supercell, of 128 atoms whose images lie 17.3 Å apart, and corrected them likewise. That changed their energies by −0.01 eV at +1. The results include those changes, while the structures and any other state's energy are the first cell's. Counting from the valence-band top, the first cell alone gave (+1/0) shallow, under 0.01 eV from the conduction-band bottom by a hydrogen-like model.", "The level (+1/0) is shallow: no deeper state of its electron was found by a search that began in PBEsol, and a hydrogen-like model with a calculated band mass of 0.056 free-electron masses binds it by under 0.01 eV. No negative state was found to be stable in the gap (though the crossing (+1/−1) lies only 0.18 eV inside the conduction band).", "At a charge of +1, it has 4 Sb at 2.80 Å, where Ga had 4 Sb at 2.64 Å.", "At a charge of −1 it or the atoms near it can rearrange, but the best such structure that was found misses being stable by 0.37 eV where it comes nearest: it has 3 Sb at 2.83 Å and 3 Ga at 3.20 to 3.26 Å, where Ga had 4 Sb at 2.64 Å, and lies 1.7 Å off the site."]}, "run_times": {"this_property": ["Our DFT code, r²SCAN single point, 2 runs (2 atoms): 3 s (6×6×6 k-mesh) and 4 s (9×9×9 k-mesh) on 4 vCPUs (AMD EPYC).", "Our DFT code, r²SCAN single point with band energies, 3 runs (2 atoms, 7×7×7 k-mesh): from 3 s (bands at 9 k-points) to 5 s (bands at 83 k-points) on 4 vCPUs (AMD EPYC), summing to 12 s.", "Our DFT code, HSE06 single point with band energies (2 atoms, 7×7×7 k-mesh, bands at 3 k-points): 19 s on 16 vCPUs (AMD EPYC).", "Our DFT code, r²SCAN DFPT Γ-point phonons, permittivity and Born charges with their ground state (2 atoms, 9×9×9 k-mesh, 9×9×9 k-mesh for the density and further k-points of its own for the field's response): 13 s on 4 vCPUs (AMD EPYC).", "pydefect, finite-size charge corrections, 13 runs: 2 to 3 s each on 4 vCPUs (AMD EPYC), summing to 27 s.", "Its runs, timed or not, include those on the perfect crystal, and any on an element, but not those behind its hull of competing phases."]}}